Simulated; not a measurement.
{"defect": "interstitial H", "place": "8.6 Å into the Si₀.₂₅Ge₀.₇₅ from interface 1, relaxed Si₀.₂₅Ge₀.₇₅(001) under SiO₂", "stack": "SiO₂ on relaxed Si₀.₂₅Ge₀.₇₅(001)", "series": ["interstitial H beside site 62 in a stack of SiO₂ on relaxed Si₀.₅Ge₀.₅(001), and in stacks of the same bonding, by the channel's share of Ge"], "model": "The clean cell has 212 atoms and is 11.2 × 11.2 Å in the plane. It repeats 18 Å of Si₀.₂₅Ge₀.₇₅ and 12 Å of amorphous SiO₂, with no vacuum. In the plane the Si₀.₂₅Ge₀.₇₅ has r²SCAN's lattice constant (a = 5.611 Å). The alloy is ordered, but its atoms that bond to the film's anions are all Si, and those that bear H are Ge. Its band edges are those of a 16-atom cell of another order, which in r²SCAN lay within 0.06 eV (about 10% of the gap) of the mean of six random 64-atom ones. The film is one small, fully bonded network of about 2.2 g/cm³, which stands in for the glass. The channel's atoms with one, two and three bonds to O number 5, 2 and 1 at interface 1, and 4, 3 and 2 at interface 2. The cell has the bonds of a model of SiO₂ on relaxed Si₀.₅Ge₀.₅(001). That is one of 48 networks that were annealed by switching bonds under a model of springs, with four H atoms on chosen sorts of site. The learned potential PET-MAD relaxed the lowest, and r²SCAN chose among eight for a low energy, a clean gap, a small field in the channel and a usual density. The cell was aged until 47 anneals and pushes with PET-MAD proposed nothing that r²SCAN put 0.01 eV lower. r²SCAN then relaxed its atoms and its period. A real interface has many local structures, and this is only one. The alloy's order has two planes of pure Ge and two of half Ge in turn, which a trend with depth will follow.", "method": "Plane-wave PAW DFT in our DFT code, with waves that fade out about a cutoff of 510 eV and end at 561, the one k-point (¼, ¼, ¼) and 0.01 eV of Gaussian smearing. The meta-GGA r²SCAN and the screened hybrid HSE06 each relaxed all the atoms, at a fixed lattice. The learned potential PET-MAD, which knows no charge, relaxed 64 starts near this site and proposed 22 forms. Rough neutral single points, and then the relaxed states' orbitals, suggested which charges could be stable with the Fermi level between about -0.3 and 1.1 eV on HSE06's scale below. No charge past ±4 was tried, nor past ±2 in a cell that differs from the clean one only by an O atom or an added H. r²SCAN relaxed the likeliest forms, and some that were built by rule, with the charge +1, 0 or −1. In each charge that it held, it also relaxed any new form among the lowest two that another learned potential found from those forms and 32 or more distortions. That search had two rounds, whose starts and forms are counted together, repeats included. The second had more and other distortions, and handed up to twice as many forms to r²SCAN. HSE06 relaxed the lowest of them and further starts, with the charge +1, 0 or −1. Each charge's lowest state was then solved again, in every functional, with a free spin and a search for lower electronic states. A charge counts only if it stays at the defect. Its periodic images are removed by this study's own solution of Komsa and Pasquarello's model, with a Gaussian charge and a fitted dipole between layers of calculated permittivity, lined up at the far atoms. As a check, HSE06 relaxed each state again in a cell of twice the area, without that search. A layer's band edges are calculated apart, in the same functional on a k-mesh, and lined up by the potential at its inner atoms. They are the bulk material's, and lack a thin layer's confinement, though a monolayer's are those of the lone sheet. A crystal's have r²SCAN's shift from spin–orbit coupling, which nothing else has, and a glass's lie in the tails of its bands. No energy has vibrations or temperature.", "known_errors": "Against 10 measured levels of dangling bonds at Si and SiC under SiO₂, HSE06 was 0.58 eV off on average (28% of the gap). That failed our check, as it did no better between like cases than predicting no change. On Si its +1/0 levels were on average 0.31 eV too low (28%), and its 0/−1 levels 0.13 eV too high (12%). On SiC those of a C adatom over a second-layer C, which may not be the measured centre, were 2.01 eV too high (62%). Against 46 measured levels of main-group defects in bulk crystals, placed in the middle of such stacks' channels, HSE06 gave a value for 43, and was 0.13 eV off on average (7% of the gap). That missed our marks, but beat predicting no change between like cases. Against 24 measured levels of transition metals placed likewise, HSE06 was 0.18 eV off on average (13% of the gap). That passed our check. Against 9 measured levels in insulators, which are less surely assigned, HSE06 gave a value for 7, and was 0.54 eV off on average (8% of the insulator's calculated gap), mostly too low. That missed our marks, but beat predicting no change between like cases. Against 36 measured valence offsets at insulators, HSE06 was 0.73 eV off on average (36% of their size), mostly too low. That missed our marks, but beat predicting no change between like cases. HSE06's isotropic hyperfine couplings were a median of 22% from 9 measured ones. That missed our marks, but beat predicting no change between like cases. This stack's HSE06 barrier for electrons from Si₀.₂₅Ge₀.₇₅ into amorphous SiO₂, as a mean over its interfaces, is 0.81 eV (26%) under one laboratory's measurement. A 4×4 k-mesh moved r²SCAN's formation energies of seven defects by up to 0.03 eV (about 1%) in a stack on Si that is 12 Å wide, and a Si vacancy's by 0.18 eV (about 5%) in one of 11 Å. The search for forms had one round unless the method says two, and it can miss a lower one, above all in a glass. After one round, a harder search put some charge over 0.1 eV lower in r²SCAN in 18 of 70 random defects, by 0.55 eV on average (19% of those formation energies) and up to 1.3. After two, a third round did so in 8 of 50 others, by 0.47 eV on average (23% of those formation energies) and up to 1.0. A state with fewer than two unpaired electrons had our DFT code's light search for lower electronic states, and its standard one lowered none of 180 such states. In 139 defects, VASP's r²SCAN levels on the same structures differed by 0.02 eV on average (0.8% of the first layer's HSE06 gap).", "conventions": "Edges, levels and orbitals count from each functional's own valence edge of Si₀.₂₅Ge₀.₇₅, where that layer comes nearest to the defect. A formation energy has the Fermi level there, and exchanges atoms with H₂ molecules. Atoms keep their numbers in the clean stack. The near atoms' places count from the defect's centre, with z across the layers. Each is at its periodic image nearest that, so a bond may cross the cell's edge. An IAO charge is an atom's charge in our DFT code's intrinsic atomic orbitals. A distortion includes any shift of whole layers against each other, which so small a cell can exaggerate.", "band_edges_eV": {"HSE06": {"Si₀.₂₅Ge₀.₇₅": {"valence": 0.0, "conduction": 0.83}, "amorphous SiO₂": {"valence": -4.37, "conduction": 3.1}}, "HISS": {"Si₀.₂₅Ge₀.₇₅": {"valence": 0.0, "conduction": 1.11}, "amorphous SiO₂": {"valence": -4.93, "conduction": 3.61}}, "TASK": {"Si₀.₂₅Ge₀.₇₅": {"valence": 0.0, "conduction": 0.82}, "amorphous SiO₂": {"valence": -4.12, "conduction": 4.38}}, "r²SCAN": {"Si₀.₂₅Ge₀.₇₅": {"valence": 0.0, "conduction": 0.48}, "amorphous SiO₂": {"valence": -3.74, "conduction": 2.62}}, "G₀W₀ from HSE06, in the bulk crystal, on HSE06's scale, with no like correction to the defect's levels": {"known_error": "G₀W₀'s edges aren't shown to be better than the hybrids'. It has no vertex terms or vibrations, its gap of Si is 1.41 eV, or 26% over the 1.12 measured at room temperature, and a start from r²SCAN made seven crystals' gaps 6 to 15% narrower.", "Si₀.₂₅Ge₀.₇₅": {"valence": -0.53, "conduction": 0.48}}}, "lowest held charges as the Fermi level rises through the gap of Si₀.₂₅Ge₀.₇₅": {"HSE06": ["+1", "−1"], "HISS": ["+1", "−1"], "TASK": ["+1", "−1"], "r²SCAN": ["+1", "−1"]}, "charge_transition_levels": [{"charges": "+1/0", "eV": {"HSE06": 0.61, "HISS": 0.81, "TASK": 0.46, "r²SCAN": 0.36}, "against Si₀.₂₅Ge₀.₇₅": {"in the gap": ["HSE06", "HISS", "TASK", "r²SCAN"]}, "in_HSE06": {"both_charges_can_be_the_lowest": false, "mass_weighted_distortion_angstrom_root_u": 1.7, "from the edges of Si₀.₂₅Ge₀.₇₅, eV": {"over_valence": 0.61, "under_conduction": 0.22}, "from the edges of amorphous SiO₂, eV": {"over_valence": 4.98, "under_conduction": 2.49}, "at the fixed atoms of charge +1": {"vertical_level_eV": 0.69, "relaxation_energy_eV": 0.08}, "at the fixed atoms of charge 0": {"vertical_level_eV": 0.53, "relaxation_energy_eV": 0.08}, "eV in a cell of twice the area": 0.67}}, {"charges": "+1/−1", "eV": {"HSE06": 0.33, "HISS": 0.55, "TASK": 0.24, "r²SCAN": 0.14}, "against Si₀.₂₅Ge₀.₇₅": {"in the gap": ["HSE06", "HISS", "TASK", "r²SCAN"]}, "in_HSE06": {"both_charges_can_be_the_lowest": true, "mass_weighted_distortion_angstrom_root_u": 7.0, "note": "The two charges differ in their bonds, so the distortion and any relaxation energy include that rebonding, which may have a barrier.", "from the edges of Si₀.₂₅Ge₀.₇₅, eV": {"over_valence": 0.33, "under_conduction": 0.51}, "from the edges of amorphous SiO₂, eV": {"over_valence": 4.7, "under_conduction": 2.78}, "eV in a cell of twice the area": 0.34}}, {"charges": "0/−1", "eV": {"HSE06": 0.04, "HISS": 0.29, "TASK": 0.01, "r²SCAN": -0.08}, "against Si₀.₂₅Ge₀.₇₅": {"in the gap": ["HSE06", "HISS", "TASK"], "under the valence edge": ["r²SCAN"]}, "in_HSE06": {"both_charges_can_be_the_lowest": false, "mass_weighted_distortion_angstrom_root_u": 7.1, "note": "The two charges differ in their bonds, so the distortion and any relaxation energy include that rebonding, which may have a barrier.", "from the edges of Si₀.₂₅Ge₀.₇₅, eV": {"over_valence": 0.04, "under_conduction": 0.79}, "from the edges of amorphous SiO₂, eV": {"over_valence": 4.41, "under_conduction": 3.06}, "at the fixed atoms of charge −1": {"vertical_level_eV": -0.21, "relaxation_energy_eV": 0.25}, "eV in a cell of twice the area": 0.01}}], "U = E(q+1) + E(q−1) − 2E(q), in eV, by q": {"0": {"HSE06": -0.56, "HISS": -0.52, "TASK": -0.46, "r²SCAN": -0.44}}, "charge_states": [{"charge": "+1", "formation_energy_eV": {"HSE06": 1.14, "HISS": 1.01, "r²SCAN": 1.28}, "in_HSE06": {"net_spin_moment_mu_B": 0, "atoms": [{"atom": "H213", "bonds_angstrom": {"Si62": 1.57, "Ge53": 1.699}, "bond_angles_degrees": [173.6], "iao_charge": -0.12}, {"atom": "Ge53", "bonds_angstrom": {"H213": 1.699, "Ge48": 2.432, "Ge63": 2.439, "Ge45": 2.442}, "bond_angles_degrees": [96.4, 100.7, 103.5, 115.6, 116.5, 118.6], "iao_charge": 0.2, "iao_charge_in_the_clean_stack": -0.02}, {"atom": "Si62", "bonds_angstrom": {"H213": 1.57, "Si70": 2.349, "Ge54": 2.38, "Ge69": 2.385}, "bond_angles_degrees": [100.0, 101.7, 103.9, 114.7, 116.0, 116.8], "iao_charge": 0.24, "iao_charge_in_the_clean_stack": 0.06}], "new_bonds_angstrom": {"Ge53–H213": 1.7, "Si62–H213": 1.57}, "broken_bonds_angstrom": {"Ge53–Si62": 3.26}, "largest_move_of_a_host_atom_angstrom": {"within 5 Å": 0.48, "beyond": 0.07}, "localised_orbitals": [{"eV": 0.67, "spin": "both", "filling": 0.0, "share_on_the_near_atoms": 0.6, "largest_shares": {"Ge53": 0.18, "Si62": 0.15, "H213": 0.1}}], "included_correction_for_periodic_images_eV": 0.04, "near_atoms_angstrom": {"H213": [-0.05, 0.04, 0.03], "Si62": [0.9, -0.88, 0.87], "Ge53": [-1.0, 0.96, -1.04], "Si70": [2.12, 0.7, 2.11], "Ge69": [-0.71, -2.11, 2.12], "Ge54": [2.11, -2.11, -0.77], "Ge63": [-2.23, 2.18, 0.67], "Ge48": [0.73, 2.19, -2.23], "Ge45": [-2.27, -0.73, -2.27], "Ge80": [0.65, 2.07, 3.43], "Ge77": [-2.11, -0.59, 3.44], "Ge59": [3.46, 2.09, 0.67], "Ge71": [-0.73, 3.54, 2.04], "Ge41": [3.48, -0.65, -2.17], "Ge61": [-2.13, -3.5, 0.66], "Si66": [-3.56, 0.71, 2.04], "Ge56": [2.07, 3.57, -0.71]}}, "change of HSE06's formation energy in a cell of twice the area, eV": 0.02, "higher_forms_without_the_electronic_search": {"HSE06": [{"eV_higher": 0.07, "net_spin_moment_mu_B": 0, "new_bonds_angstrom": {"Si62–H213": 1.61, "Si70–H213": 1.61}, "broken_bonds_angstrom": {"Si62–Si70": 3.2}}], "r²SCAN": [{"eV_higher": 0.03, "net_spin_moment_mu_B": 0, "new_bonds_angstrom": {"Si38–H213": 1.57, "Ge48–H213": 1.69}, "broken_bonds_angstrom": {"Si38–Ge48": 3.23}}, {"eV_higher": 0.08, "net_spin_moment_mu_B": 0, "new_bonds_angstrom": {"Si62–H213": 1.61, "Si70–H213": 1.61}, "broken_bonds_angstrom": {"Si62–Si70": 3.21}}, {"eV_higher": 0.12, "net_spin_moment_mu_B": 0, "new_bonds_angstrom": {"Ge48–H213": 1.65, "Ge53–H213": 1.65}, "broken_bonds_angstrom": {"Ge48–Ge53": 3.3}}]}}, {"charge": "0", "formation_energy_eV": {"HSE06": 1.75, "HISS": 1.82, "r²SCAN": 1.65}, "in_HSE06": {"net_spin_moment_mu_B": 1, "atoms": [{"atom": "H213", "bonds_angstrom": {"Si62": 1.608, "Ge53": 1.72}, "bond_angles_degrees": [177.4], "iao_charge": -0.09}, {"atom": "Ge53", "bonds_angstrom": {"H213": 1.72, "Ge63": 2.409, "Ge45": 2.421, "Ge48": 2.424}, "bond_angles_degrees": [99.6, 99.6, 104.9, 115.4, 115.8, 117.5], "iao_charge": 0.03, "iao_charge_in_the_clean_stack": -0.02}, {"atom": "Si62", "bonds_angstrom": {"H213": 1.608, "Si70": 2.321, "Ge54": 2.352, "Ge69": 2.372}, "bond_angles_degrees": [99.3, 101.3, 102.3, 115.2, 116.1, 118.1], "iao_charge": 0.08, "iao_charge_in_the_clean_stack": 0.06}], "new_bonds_angstrom": {"Ge53–H213": 1.72, "Si62–H213": 1.61}, "broken_bonds_angstrom": {"Ge53–Si62": 3.33}, "largest_move_of_a_host_atom_angstrom": {"within 5 Å": 0.47, "beyond": 0.1}, "hirshfeld_spins": {"Ge53": 0.25, "Si62": 0.22}, "hyperfine_couplings_MHz": [{"atom": "Si62", "isotope": "Si-29", "isotropic": -169.3, "principal_values": [-236.7, -135.9, -135.2]}, {"atom": "Ge53", "isotope": "Ge-73", "isotropic": -100.4, "principal_values": [-131.2, -85.1, -84.9]}, {"atom": "H213", "isotope": "H-1", "isotropic": -66.1, "principal_values": [-84.0, -83.9, -30.4]}, {"atom": "Ge52", "isotope": "Ge-73", "isotropic": -18.8, "principal_values": [-19.8, -18.7, -18.1]}], "localised_orbitals": [{"eV": 0.56, "spin": "up", "filling": 1.0, "share_on_the_near_atoms": 0.63, "largest_shares": {"Ge53": 0.18, "Si62": 0.17, "H213": 0.11, "Ge45": 0.03}}], "included_correction_for_periodic_images_eV": 0.0, "near_atoms_angstrom": {"H213": [0.0, 0.0, 0.0], "Si62": [0.97, -0.91, 0.9], "Ge53": [-1.01, 0.93, -1.03], "Ge69": [-0.68, -2.12, 2.12], "Si70": [2.14, 0.67, 2.13], "Ge54": [2.13, -2.13, -0.74], "Ge63": [-2.24, 2.17, 0.63], "Ge48": [0.67, 2.19, -2.23], "Ge45": [-2.29, -0.7, -2.28], "Ge80": [0.66, 2.06, 3.41], "Ge77": [-2.1, -0.59, 3.42], "Ge59": [3.45, 2.09, 0.67], "Ge71": [-0.73, 3.52, 2.03], "Ge61": [-2.12, -3.49, 0.67], "Ge41": [3.47, -0.65, -2.17], "Si66": [-3.56, 0.71, 2.03], "Ge56": [2.05, 3.55, -0.73]}}, "change of HSE06's formation energy in a cell of twice the area, eV": 0.08, "higher_forms_without_the_electronic_search": {"HSE06": [{"eV_higher": 0.11, "net_spin_moment_mu_B": 1, "new_bonds_angstrom": {"Si62–H213": 1.59}}], "r²SCAN": [{"eV_higher": 0.12, "net_spin_moment_mu_B": 1, "new_bonds_angstrom": {"Ge54–H213": 1.71, "Si62–H213": 1.6}, "broken_bonds_angstrom": {"Ge54–Si62": 3.31}}, {"eV_higher": 0.16, "net_spin_moment_mu_B": 1, "new_bonds_angstrom": {"Si38–H213": 1.59}}, {"eV_higher": 0.21, "net_spin_moment_mu_B": 1, "new_bonds_angstrom": {"Si62–H213": 1.68, "Si70–H213": 1.63}, "broken_bonds_angstrom": {"Si62–Si70": 3.31}}, {"eV_higher": 0.32, "net_spin_moment_mu_B": 1, "new_bonds_angstrom": {"Ge48–H213": 1.67}}]}}, {"charge": "−1", "formation_energy_eV": {"HSE06": 1.8, "HISS": 2.1, "r²SCAN": 1.57}, "in_HSE06": {"net_spin_moment_mu_B": 0, "atoms": [{"atom": "H213", "bonds_angstrom": {"Si62": 1.585}, "iao_charge": -0.2}], "new_bonds_angstrom": {"Si62–H213": 1.59}, "largest_move_of_a_host_atom_angstrom": {"within 5 Å": 0.49, "beyond": 0.09}, "included_correction_for_periodic_images_eV": 0.03, "near_atoms_angstrom": {"Si62": [0.97, -0.39, 0.36], "Ge53": [-0.82, 0.72, -0.78], "H213": [1.84, 0.51, -0.61], "Ge69": [-0.53, -1.89, 1.9], "Si70": [2.08, 0.72, 2.1], "Ge48": [0.65, 2.12, -2.15], "Ge54": [2.1, -2.15, -0.77], "Ge63": [-2.22, 2.12, 0.65], "Ge45": [-2.23, -0.69, -2.2], "Ge77": [-2.08, -0.61, 3.37], "Ge80": [0.64, 2.09, 3.43], "Ge61": [-2.09, -3.43, 0.7], "Ge59": [3.46, 2.12, 0.7], "Ge71": [-0.76, 3.53, 2.03], "Ge41": [3.47, -0.69, -2.16], "Ge56": [2.04, 3.54, -0.72], "Si66": [-3.58, 0.71, 2.05]}}, "change of HSE06's formation energy in a cell of twice the area, eV": 0.05, "higher_forms_without_the_electronic_search": {"r²SCAN": [{"eV_higher": 0.17, "net_spin_moment_mu_B": 0, "new_bonds_angstrom": {"Si38–H213": 1.58}}, {"eV_higher": 0.21, "net_spin_moment_mu_B": 0, "new_bonds_angstrom": {"Si62–H213": 1.58}}, {"eV_higher": 0.36, "net_spin_moment_mu_B": 0, "new_bonds_angstrom": {"Ge59–H213": 1.69}}, {"eV_higher": 0.98, "net_spin_moment_mu_B": 0, "new_bonds_angstrom": {"Ge53–H213": 1.69, "Si62–H213": 1.67}, "broken_bonds_angstrom": {"Ge53–Si62": 3.35}}, {"eV_higher": 1.13, "net_spin_moment_mu_B": 0, "new_bonds_angstrom": {"Si70–H213": 1.49}, "broken_bonds_angstrom": {"Si62–Si70": 3.87}}]}}], "agreement_of_the_functionals": {"formation_energies_of_one_sign": "3 of 3"}, "run_times": ["r²SCAN relaxation in our DFT code, 17 runs (212 to 213 atoms): 55 to 939 s each on 16 vCPUs (AMD EPYC, AMD EPYC 9755, Intel Xeon).", "search of the defect's forms with the learned potential PET-MAD, 2 runs (213 atoms): 224 to 294 s each on 16 vCPUs (AMD EPYC).", "r²SCAN single point with a search for lower states in our DFT code, 4 runs (212 to 213 atoms): 140 to 298 s each on 16 vCPUs (AMD EPYC, AMD EPYC 9755, Intel Xeon, Intel Xeon 6975P-C).", "r²SCAN rough single points on the proposed forms in our DFT code, 4 runs (213 atoms): 62 to 87 s each on 16 vCPUs (AMD EPYC).", "relaxations with a learned potential, and not DFT, 6 runs (213 atoms): 4 to 6 s each on one shared H100.", "r²SCAN relaxation in our DFT code, 18 runs (213 atoms): 10 to 21 s each on one H100.", "HSE06 relaxation in our DFT code (212 atoms): 328 s on 16 vCPUs (AMD EPYC).", "HSE06 single point with a search for lower states in our DFT code (212 atoms): 38 s on one H200.", "HSE06 relaxation in our DFT code, 8 runs (213 to 425 atoms): 15 to 76 s each on one H100.", "HSE06 single point with a search for lower states in our DFT code, 6 runs (213 atoms): 37 to 48 s each on one H100.", "HISS single point with a search for lower states in our DFT code, 4 runs (212 to 213 atoms): 53 to 64 s each on one H100.", "TASK single point with a search for lower states in our DFT code, 3 runs (213 atoms): 13 to 15 s each on one H100.", "TASK single point with a search for lower states in our DFT code (212 atoms): 139 s on 16 vCPUs (AMD EPYC).", "HSE06 relaxation in our DFT code (424 atoms): 44 s on one H200."]}